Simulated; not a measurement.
{"formula": "SrO", "space_group": "Fm-3m", "property": "band gap", "method": {"name": "HSE06, without phonons or spin–orbit coupling, but for the values that name the coupling", "program": "dft", "known_error": "In our tests on four oxides of alkali or alkaline-earth metals to which it gave over 4 eV, HSE06 was 1.0 to 1.7 eV narrower than the measured band gap."}, "notes": ["In hindsight, the tests on four oxides probably overstate HSE06's error by about a fifth, since for Li₂O and CaO they set its indirect gap against a measured one that is probably direct. With its direct gaps for those two, HSE06 is about 0.8 to 1.35 eV too narrow."], "caution": "The crystal's structure or ground state is in some doubt; see the notes after the results.", "values": {"band_gap_eV": 4.79, "gap_type": "indirect", "valence_top_at": "Γ", "conduction_bottom_at": "X", "least_direct_gap_eV": 4.89, "least_direct_gap_at": "X", "band_gap_with_spin_orbit_eV": 4.77}, "measured": ["The measured least direct gap is 5.79 eV, at X, at an unstated temperature, by optical measurements, on a single crystal (quoted by Cappellini et al., arXiv:cond-mat/0003275, 2000).", "A measured gap includes the effects of vibrations and of spin–orbit coupling, which usually narrow it, and an optical one is lower again by the exciton's binding. Where the gap is indirect, a value that isn't said to be direct or indirect may be the lowest direct gap.", "Measured: band gap 5.8 eV.", "Measured: band gap 5.7 eV.", "Measured: smallest direct gap 5.79 eV (NaCl type, single crystal, 2 K, direct gap at X point).", "Measured: smallest direct gap 5.79 eV (NaCl structure, 2 K, at X)."], "structure": {"cell": {"a": 5.16}, "sites": [["Sr", "4a", 0, 0, 0], ["O", "4b", 0.5, 0.5, 0.5]], "relaxed_in": "r²SCAN", "starting_structure": "a measured one from the Crystallography Open Database"}, "ground_state": {"method": "r²SCAN", "program": "dft", "energy_above_hull_meV_per_atom": 0, "band_gap_eV": 3.8, "magnetic_order": "none"}, "notes_on_the_results": {"notes": ["The gap with spin–orbit coupling is HSE06's, less the 0.02 eV that the coupling takes from the gap in r²SCAN on this structure.", "The remaining notes are on the crystal's structure and ground state.", "Learned potentials relaxed some other structures of this formula and put them higher, and DFT didn't calculate them, so one may still be lower."]}, "run_times": {"this_property": ["HSE06 single point with band energies (2 atoms, 5×5×5 k-mesh, bands at 2 k-points): 3 s on 16 vCPUs (Intel Xeon).", "r²SCAN+SOC single point with band energies (2 atoms, 7×7×7 k-mesh, with a search for the band edges): 3 s on 4 vCPUs (Intel Xeon).", "Together these used 60 vCPU-seconds.", "Of these, the runs added for a study of the band edges with spin–orbit coupling used 12 vCPU-seconds."]}}